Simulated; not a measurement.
{"formula": "CaB2S4", "space_group": "Pbcn", "property": "phonon spectrum", "method": {"name": "harmonic phonons by finite displacements in r²SCAN", "program": "The DFT code for the forces and phonopy 4.13 for the interpolation, with our own scripts for the force constants and sums", "known_error": "In our tests of r²SCAN on insulators without moments, the highest optical frequency at Γ, without any longitudinal shift, was typically 1.3% from the measured one (91 crystals) and the entropy at 298 K 1.2% (62), with nine in ten within about 6 and 4%, but one soft polar mode was 30% too low."}, "notes": ["The force constants are from frozen waves at 8 distinct wavevectors, on a superlattice that is at least 10 Å across.", "The LO–TO splitting is from Born charges and ε∞ found by perturbation theory with r²SCAN.", "The sums over the modes are given whether or not the crystal survives to each temperature, and leave out anharmonicity and thermal expansion.", "An instability between the calculated wavevectors could be missed, as could a weak one to a uniform strain.", "The Debye temperature is that of a Debye spectrum with the same mean frequency, and can lie far from the usual one, which rests on the sound waves.", "The dispersion's lines are in the reciprocal axes of the conventional cell, and run from Γ up to the wave that doubles the primitive cell. A point with * is interpolated, which is least sure for the lowest branches, and can make a real mode imaginary. At ζ = 0 the longitudinal modes have their shift for that direction.", "Wavevectors q are in the reciprocal axes of the conventional cell.", "The remaining notes are on the crystal's structure and ground state.", "The gap in r²SCAN is typically 20 to 30% too narrow, by our tests."], "values": {"has_imaginary_modes": false, "highest_frequency_cm-1": 1003, "optical_frequencies_at_gamma_cm-1": [35, 35, 57, 58, 61, 62, 63, 69, 73, 76, 77, 80, 83, 85, 92, 94, 98, 105, 112, 122, 124, 129, 134, 136, 145, 155, 168, 170, 170, 179, 182, 182, 182, 192, 195, 200, 209, 224, 225, 230, 238, 311, 311, 315, 316, 372, 374, 375, 375, 376, 379, 385, 388, 411, 411, 412, 415, 425, 429, 429, 432, 505, 506, 507, 508, 792, 793, 794, 796, 810, 816, 817, 827, 926, 929, 938, 939, 946, 947, 948, 1003], "frequencies_at_zone_boundary_cm-1": {"q = (1/2, 0, 0)": [22, 22, 37, 37, 50, 50, 59, 59, 65, 65, 74, 74, 77, 77, 79, 79, 82, 82, 96, 96, 98, 98, 120, 120, 134, 134, 159, 159, 168, 168, 171, 171, 175, 175, 182, 182, 199, 199, 203, 203, 227, 227, 240, 240, 313, 313, 314, 314, 374, 374, 375, 375, 377, 377, 386, 386, 411, 411, 413, 413, 427, 427, 430, 430, 506, 506, 507, 507, 792, 792, 795, 795, 817, 817, 821, 821, 927, 927, 938, 938, 947, 947, 1002, 1002], "q = (0, 0, 1/2)": [25, 25, 41, 41, 58, 58, 68, 68, 69, 69, 71, 71, 73, 73, 85, 85, 87, 87, 98, 98, 103, 103, 130, 130, 131, 131, 140, 140, 149, 149, 155, 155, 184, 184, 191, 191, 192, 192, 204, 204, 230, 230, 249, 249, 311, 311, 315, 315, 374, 374, 377, 377, 381, 381, 386, 386, 410, 410, 414, 414, 427, 427, 431, 431, 506, 506, 508, 508, 793, 793, 794, 794, 814, 814, 821, 821, 930, 930, 933, 933, 946, 946, 971, 971], "q = (0, 1/2, 0)": [39, 39, 65, 65, 72, 72, 85, 85, 86, 86, 97, 97, 99, 99, 102, 102, 105, 105, 108, 108, 127, 127, 138, 138, 139, 139, 151, 151, 170, 170, 174, 174, 194, 194, 195, 195, 226, 226, 230, 230, 236, 236, 239, 239, 285, 285, 286, 286, 286, 286, 288, 288, 404, 404, 408, 408, 411, 411, 415, 415, 468, 468, 470, 470, 472, 472, 475, 475, 803, 803, 814, 814, 818, 818, 834, 834, 954, 954, 959, 959, 959, 959, 973, 973], "q = (1/2, 1/2, 0)": [42, 42, 59, 59, 77, 77, 82, 82, 90, 90, 92, 92, 98, 98, 105, 105, 110, 110, 114, 114, 124, 124, 126, 126, 148, 148, 148, 148, 168, 168, 170, 170, 199, 199, 201, 201, 223, 223, 228, 228, 236, 236, 240, 240, 285, 285, 285, 285, 287, 287, 287, 287, 405, 405, 406, 406, 412, 412, 415, 415, 468, 468, 471, 471, 472, 472, 474, 474, 804, 804, 810, 810, 826, 826, 828, 828, 955, 955, 957, 957, 962, 962, 973, 973], "q = (1/2, 0, 1/2)": [44, 44, 44, 44, 58, 58, 58, 58, 68, 68, 68, 68, 81, 81, 81, 81, 93, 93, 93, 93, 111, 111, 111, 111, 138, 138, 138, 138, 155, 155, 155, 155, 184, 184, 184, 184, 201, 201, 201, 201, 237, 237, 237, 237, 313, 313, 313, 313, 376, 376, 376, 376, 383, 383, 383, 383, 412, 412, 412, 412, 430, 430, 430, 430, 507, 507, 507, 507, 794, 794, 794, 794, 818, 818, 818, 818, 931, 931, 931, 931, 961, 961, 961, 961], "q = (1/2, 1/2, 1/2)": [68, 68, 68, 68, 77, 77, 77, 77, 86, 86, 86, 86, 98, 98, 98, 98, 113, 113, 113, 113, 123, 123, 123, 123, 149, 149, 149, 149, 159, 159, 159, 159, 209, 209, 209, 209, 227, 227, 227, 227, 238, 238, 238, 238, 285, 285, 285, 285, 288, 288, 288, 288, 409, 409, 409, 409, 412, 412, 412, 412, 469, 469, 469, 469, 473, 473, 473, 473, 811, 811, 811, 811, 820, 820, 820, 820, 957, 957, 957, 957, 964, 964, 964, 964], "q = (0, 1/2, 1/2)": [68, 68, 68, 68, 77, 77, 77, 77, 87, 87, 87, 87, 99, 99, 99, 99, 109, 109, 109, 109, 126, 126, 126, 126, 148, 148, 148, 148, 161, 161, 161, 161, 211, 211, 211, 211, 220, 220, 220, 220, 241, 241, 241, 241, 285, 285, 285, 285, 287, 287, 287, 287, 408, 408, 408, 408, 413, 413, 413, 413, 469, 469, 469, 469, 473, 473, 473, 473, 811, 811, 811, 811, 821, 821, 821, 821, 957, 957, 957, 957, 964, 964, 964, 964]}, "dispersion_cm-1": {"(ζ, 0, 0)": {"ζ = 0": [0, 0, 0, 35, 35, 57, 58, 61, 62, 63, 69, 73, 76, 77, 80, 83, 85, 92, 94, 99, 105, 112, 122, 124, 129, 136, 145, 155, 165, 168, 170, 170, 179, 182, 183, 187, 192, 195, 200, 209, 224, 230, 238, 242, 311, 311, 315, 316, 372, 375, 375, 376, 376, 379, 385, 388, 411, 411, 412, 415, 425, 429, 429, 432, 505, 506, 507, 509, 792, 793, 795, 796, 816, 817, 817, 827, 926, 929, 938, 939, 946, 947, 1002, 1003], "ζ = 1/4*": [11, 19, 30, 34, 40, 51, 57, 62, 64, 64, 69, 71, 77, 78, 80, 82, 84, 92, 94, 99, 100, 107, 116, 122, 130, 136, 155, 160, 163, 168, 169, 169, 177, 180, 182, 184, 196, 197, 200, 207, 225, 229, 239, 242, 312, 312, 314, 315, 373, 375, 375, 375, 376, 378, 385, 387, 411, 411, 412, 414, 426, 429, 429, 431, 506, 506, 507, 508, 792, 793, 795, 796, 817, 817, 817, 825, 926, 928, 938, 939, 946, 947, 1002, 1003], "ζ = 1/2": [22, 22, 37, 37, 50, 50, 59, 59, 65, 65, 74, 74, 77, 77, 79, 79, 82, 82, 96, 96, 98, 98, 120, 120, 134, 134, 159, 159, 168, 168, 171, 171, 175, 175, 182, 182, 199, 199, 203, 203, 227, 227, 240, 240, 313, 313, 314, 314, 374, 374, 375, 375, 377, 377, 386, 386, 411, 411, 413, 413, 427, 427, 430, 430, 506, 506, 507, 507, 792, 792, 795, 795, 817, 817, 821, 821, 927, 927, 938, 938, 947, 947, 1002, 1002]}, "(0, ζ, 0)": {"ζ = 0": [0, 0, 0, 35, 35, 57, 58, 61, 62, 63, 73, 76, 77, 80, 83, 85, 85, 92, 98, 105, 112, 115, 122, 124, 129, 134, 136, 145, 155, 168, 170, 170, 179, 181, 183, 192, 194, 195, 200, 209, 224, 225, 230, 238, 311, 311, 316, 320, 372, 374, 375, 375, 376, 379, 385, 388, 411, 411, 412, 415, 425, 429, 429, 432, 505, 506, 507, 509, 792, 795, 796, 810, 816, 817, 827, 848, 926, 929, 938, 939, 946, 947, 948, 1003], "ζ = 1/4*": [18, 38, 48, 58, 71, 73, 73, 77, 81, 82, 83, 86, 92, 94, 96, 97, 97, 110, 112, 112, 122, 126, 126, 129, 129, 133, 133, 141, 166, 169, 171, 174, 176, 178, 190, 193, 200, 203, 211, 225, 225, 226, 231, 232, 282, 284, 285, 290, 347, 349, 351, 351, 383, 386, 394, 397, 421, 424, 424, 428, 433, 437, 437, 441, 494, 495, 497, 499, 799, 804, 805, 807, 816, 819, 829, 842, 939, 941, 946, 951, 954, 956, 957, 988], "ζ = 1/2": [39, 39, 65, 65, 72, 72, 85, 85, 86, 86, 97, 97, 99, 99, 102, 102, 105, 105, 108, 108, 127, 127, 138, 138, 139, 139, 151, 151, 170, 170, 174, 174, 194, 194, 195, 195, 226, 226, 230, 230, 236, 236, 239, 239, 285, 285, 286, 286, 286, 286, 288, 288, 404, 404, 408, 408, 411, 411, 415, 415, 468, 468, 470, 470, 472, 472, 475, 475, 803, 803, 814, 814, 818, 818, 834, 834, 954, 954, 959, 959, 959, 959, 973, 973]}, "(0, 0, ζ)": {"ζ = 0": [0, 0, 0, 35, 35, 57, 58, 61, 62, 63, 69, 73, 76, 78, 80, 83, 85, 92, 94, 98, 105, 112, 122, 124, 129, 134, 136, 145, 168, 170, 170, 177, 179, 181, 182, 183, 192, 195, 200, 209, 224, 225, 230, 263, 311, 311, 315, 316, 374, 375, 375, 376, 379, 380, 385, 388, 411, 411, 412, 415, 425, 429, 429, 432, 505, 506, 507, 509, 792, 793, 795, 796, 810, 816, 817, 827, 926, 929, 938, 939, 946, 947, 948, 1003], "ζ = 1/4*": [14, 22, 32, 46, 50, 56, 58, 59, 63, 65, 69, 72, 78, 79, 80, 84, 87, 90, 92, 99, 102, 108, 128, 129, 133, 134, 137, 139, 152, 162, 162, 169, 182, 183, 186, 189, 193, 194, 201, 207, 227, 227, 237, 259, 311, 311, 315, 316, 374, 374, 376, 378, 379, 381, 383, 388, 410, 411, 412, 414, 426, 428, 430, 432, 505, 506, 508, 508, 792, 793, 794, 795, 811, 815, 818, 825, 927, 930, 935, 937, 945, 947, 955, 992], "ζ = 1/2": [25, 25, 41, 41, 58, 58, 68, 68, 69, 69, 71, 71, 73, 73, 85, 85, 87, 87, 98, 98, 103, 103, 130, 130, 131, 131, 140, 140, 149, 149, 155, 155, 184, 184, 191, 191, 192, 192, 204, 204, 230, 230, 249, 249, 311, 311, 315, 315, 374, 374, 377, 377, 381, 381, 386, 386, 410, 410, 414, 414, 427, 427, 431, 431, 506, 506, 508, 508, 793, 793, 794, 794, 814, 814, 821, 821, 930, 930, 933, 933, 946, 946, 971, 971]}}, "density_of_states": {"bin_width_cm-1": 100, "percent_of_modes": [21, 22, 14, 9, 14, 2, 0, 1, 8, 9, 0]}, "mean_frequency_cm-1": 351, "mean_frequency_by_element_cm-1": {"Ca": 130, "B": 641, "S": 261}, "debye_temperature_of_the_mean_frequency_K": 673, "widest_gap_cm-1": 283, "branch_groups": [{"branches": 44, "range_cm-1": [0, 263], "kinetic_energy_percent": {"S": 67, "Ca": 27}}, {"branches": 24, "range_cm-1": [270, 509], "kinetic_energy_percent": {"S": 66, "B": 34}}, {"branches": 8, "range_cm-1": [792, 848], "kinetic_energy_percent": {"B": 81, "S": 18}}, {"branches": 8, "range_cm-1": [926, 1003], "kinetic_energy_percent": {"B": 85, "S": 15}}], "zero_point_energy_meV_per_atom": 65.3, "vibrational_free_energy_meV_per_atom": {"50 K": 65, "100 K": 62, "200 K": 48, "298 K": 27, "600 K": -75, "1000 K": -266}, "vibrational_entropy_J_per_K_mol_atoms": {"50 K": 2.9, "100 K": 8.3, "200 K": 17.6, "298 K": 24.6, "600 K": 39.4, "1000 K": 51.5}, "isochoric_heat_capacity_J_per_K_mol_atoms": {"50 K": 5.3, "100 K": 10.5, "200 K": 16.1, "298 K": 19.1, "600 K": 22.8, "1000 K": 24.1}, "isochoric_specific_heat_at_298_K_J_per_g_K": 0.704, "mean_on_site_force_constant_N_per_m": {"Ca": 50, "B": 315, "S": 207}, "rms_displacement_along_one_axis_at_298_K_Å": {"Ca": 0.149, "B": 0.12, "S": 0.136}, "rms_displacement_along_one_axis_at_0_K_Å": {"Ca": 0.064, "B": 0.063, "S": 0.06}, "rms_displacement_by_axis_at_298_K_Å": {"Ca": {"a": 0.14, "b": 0.163, "c": 0.142}, "B": {"a": 0.105, "b": 0.103, "c": 0.146}, "S": {"a": 0.103, "b": 0.105, "c": 0.183}}}, "structure": {"cell": {"a": 14.391, "b": 5.374, "c": 7.407}, "sites": [["Ca", "4c", 0, 0.2151, 0.25], ["B", "8d", 0.1949, 0.1617, 0.5906], ["S", "8d", 0.0791, 0.2772, 0.5975], ["S", "8d", 0.1936, 0.1796, 0.0879]], "relaxed_in": "r²SCAN", "starting_structure": "a calculated one from the Open Quantum Materials Database"}, "ground_state": {"method": "r²SCAN", "program": "dft", "energy_above_hull_meV_per_atom": 55, "magnetic_order": "none"}, "notes_on_the_results": {"notes": ["The optical frequencies at Γ are without the shift of the longitudinal modes, which takes none above the highest.", "The zone's boundary is listed only where a wave doubles the cell. The softest mode there has 68% of its kinetic energy on S and 23% on Ca, and moves the atoms mostly along c.", "The remaining notes are on the crystal's structure and ground state.", "Another structure of this formula, one built by analogy with a form of CaGa₂S₄, in space group Cccm, lies 55 meV per atom below the crystal."]}, "run_times": {"this_property": ["r²SCAN single point, 100 runs: from 10 s (28 atoms, 64 k-points) to 96 s (56 atoms, 32 k-points) on 16 vCPUs, summing to 77 min.", "r²SCAN DFPT permittivity and Born charges with their ground state (28 atoms, 30 k-points, further k-points of its own for the field's response): 27 s on 16 vCPUs (Intel Xeon).", "phonopy, phonon spectrum and thermal properties from given force constants (28 atoms): 6 s on 4 vCPUs (AMD EPYC).", "phonopy, phonon density of states from given force constants (28 atoms): 3 s on 4 vCPUs (AMD EPYC).", "phonopy, phonon dispersion from given force constants (28 atoms): 2 s on 4 vCPUs (AMD EPYC).", "Together these used 21 vCPU-hours."]}}